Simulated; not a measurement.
{"formula": "Ti6Rh5Cu", "space_group": "Immm", "property": "magnetic ground state among collinear orders", "method": {"name": "r²SCAN", "program": "dft", "known_error": "On metals with no moment on V to Ni or in an f shell in our tests, it told rightly whether a magnet has a net moment or is an antiferromagnet in 4 of 7, gave moments to 7 of 18 that have no magnetic order, and made weak magnets' moments several times too large. Its competing phases and elements may have used any of our builds. Put on one zero, their energies agreed within 0.13 meV per atom in nine of ten, but about one magnetic run in fifty ended in another state."}, "notes": ["The moments are spins alone, and a site's is that within a sphere whose radius is about 0.4 of its atom's shortest bond.", "A label such as Ti1 counts that element's sites, in the structure's order."], "caution": "Some of these results are doubtful; see the notes after them.", "values": {"magnetic_order": "antiferromagnetic", "kind_of_order_is_decided_in_this_method": false, "net_moment_μB_per_formula_unit": 0.0, "site_moments_μB": {"Ti1": [0.19, -0.19], "Ti2": [0.22, -0.22]}, "list_of_orders": [{"order": "the ground state's order (spins opposed in all of the Ti1–Ti1 pairs at 3.33 Å)", "energy_meV_per_magnetic_atom": -0.9}, {"order": "no moments", "energy_meV_per_magnetic_atom": 0}]}, "structure": {"cell": {"a": 4.184, "b": 6.673, "c": 12.584}, "sites": [["Ti", "4g", 0, 0.2508, 0], ["Ti", "8l", 0, 0.2496, 0.3337], ["Rh", "2b", 0, 0.5, 0.5], ["Rh", "4i", 0, 0, 0.1684], ["Rh", "4j", 0.5, 0, 0.3369], ["Cu", "2c", 0.5, 0.5, 0]], "relaxed_in": "r²SCAN", "starting_structure": "a calculated one from the Alexandria database"}, "ground_state": {"method": "r²SCAN", "program": "dft", "energy_above_hull_meV_per_atom": 40}, "notes_on_the_results": {"notes": ["By their coarse meshes of k-points, the list's energies can be several meV off.", "The magnetic order is undecided, since the lowest states are too close to rank with confidence. The values are for one of them. Spins are parallel out to 2.97 Å, and opposed in all of the Ti1–Ti1 pairs at 3.33 Å and in all of the Ti2–Ti2 pairs at 3.34 Å. The spins form alternating (010) layers, 3.3 Å apart. Only some starts reach its moments, and DFT often gives such a metal moments that the real one lacks, so this one's may not be real.", "This is the lowest state found from 28 collinear starts. The list's distances and energies, per Ti, are from rougher runs with fewer k-points, on the structure relaxed from parallel spins. With the full k-points, and relaxed only where that promised a gain, this state lies 0.8 meV per Ti below the state without moments. Relaxing this order promised next to no gain, so its structure is the one to which the parallel start relaxed."]}}